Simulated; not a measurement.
{"material": "amorphous Al₅₀Y₂₈Sc₁₃La₉ oxide", "nominal_atomic_percent": {"Al": 20.0, "La": 3.6, "O": 60.0, "Sc": 5.2, "Y": 11.2}, "how_its_cells_were_made": "The learned potential PET-MAD-S 1.6 cooled 6 melts of about 100 atoms (starting temperature 3300 to 3900 K) at 73 to 85 K/ps, with its pressure corrected to DFT's, to 45% of their starting temperature, and then to 300 K in a few ps. VASP, in r²SCAN+rVV10 without spin, then relaxed each glass's atoms and volume at 0 K. Springs kept the hot anions from pairing. So fast a quench leaves more disorder than a real glass has, and the composition may really crystallise or unmix.", "cell": "Number 5 of 6. One cell's values scatter about the glass's.", "atoms_in_the_cell": {"Al": 20, "La": 4, "O": 60, "Sc": 5, "Y": 11}, "structure": {"method": "A learned potential's quench, last relaxed in r²SCAN+rVV10 by our DFT code.", "cubic_cell_side_angstrom": 10.869, "positions_angstrom": {"Al": [[8.5, 6.93, 5.31], [0.09, 3.8, 2.45], [5.54, 5.96, 5.39], [7.74, 0.73, 5.12], [2.03, 0.48, 9.59], [9.65, 9.45, 3.98], [9.32, 3.72, 10.75], [9.25, 8.82, 1.19], [8.72, 9.38, 9.2], [1.97, 9.51, 4.18], [0.51, 8.03, 6.12], [1.26, 1.21, 3.24], [2.56, 5.68, 6.66], [4.48, 4.08, 8.85], [0.7, 8.66, 9.05], [4.69, 1.31, 9.12], [1.78, 3.62, 4.79], [6.16, 10.42, 7.71], [7.4, 4.95, 8.63], [3.31, 6.53, 9.62]], "La": [[6.58, 0.25, 0.98], [5.29, 9.32, 3.91], [3.1, 2.32, 1.16], [3.6, 5.88, 2.75]], "O": [[2.08, 7.35, 6.35], [9.28, 10.74, 5.13], [6.91, 0.14, 3.68], [10.63, 4.58, 9.83], [6.94, 2.48, 1.5], [5.99, 4.28, 7.91], [0.17, 4.01, 4.17], [7.73, 4.06, 10.09], [2.92, 8.66, 3.0], [2.42, 2.48, 3.58], [6.44, 0.86, 9.29], [7.14, 0.78, 6.83], [1.7, 0.87, 7.96], [1.77, 0.19, 1.9], [4.76, 5.46, 10.11], [3.62, 0.42, 10.32], [4.29, 7.89, 8.96], [9.65, 4.5, 1.46], [9.91, 2.3, 7.4], [5.24, 6.95, 3.96], [9.35, 2.0, 10.4], [9.86, 10.01, 2.34], [5.66, 9.08, 6.51], [0.78, 5.02, 7.01], [7.05, 9.17, 8.7], [4.42, 6.55, 6.67], [4.2, 2.51, 7.79], [9.39, 10.71, 8.29], [7.29, 6.61, 9.14], [2.8, 5.0, 5.02], [1.3, 1.9, 10.33], [5.16, 9.1, 1.2], [7.73, 2.51, 5.02], [8.95, 10.05, 10.82], [1.23, 9.89, 10.2], [10.22, 7.37, 1.39], [0.39, 8.73, 4.53], [4.99, 1.57, 5.23], [3.27, 9.74, 5.38], [1.54, 4.58, 1.76], [1.26, 0.25, 4.67], [5.62, 4.26, 5.01], [2.98, 5.01, 8.39], [7.0, 6.66, 6.16], [4.4, 10.79, 7.87], [1.47, 7.07, 9.27], [7.68, 8.14, 1.27], [8.68, 4.76, 7.48], [4.68, 2.85, 10.19], [9.84, 7.29, 6.38], [0.78, 9.25, 7.39], [8.49, 8.13, 4.03], [8.67, 5.47, 4.38], [10.85, 2.05, 2.33], [4.58, 3.9, 2.07], [6.52, 5.74, 1.41], [4.69, 0.9, 2.14], [1.56, 2.58, 6.17], [2.9, 6.99, 0.53], [9.91, 8.09, 9.26]], "Sc": [[6.03, 4.0, 0.56], [5.95, 2.85, 6.38], [6.13, 7.49, 7.75], [3.66, 8.61, 7.01], [8.43, 1.52, 8.63]], "Y": [[8.37, 6.27, 2.37], [3.2, 1.05, 6.21], [10.2, 6.08, 8.22], [10.81, 0.4, 6.67], [3.07, 9.41, 0.96], [10.62, 0.61, 0.66], [5.77, 2.49, 3.39], [0.73, 6.09, 0.43], [6.03, 7.37, 0.07], [9.4, 3.83, 5.63], [1.03, 3.15, 8.26]]}}, "density": {"method": "The volume that VASP's r²SCAN+rVV10 gave after the learned potential's quench.", "known_error": "It was 4% from the measured density (root mean square) in 45 oxide glasses and dense films.", "g_per_cm3": 4.21}, "thermal_conductivity": {"method": "Calculated by the harmonic theory of Allen and Feldman, in r²SCAN+rVV10 without spin, by our plane-wave PAW DFT code. That relaxed the cell's atoms again at its volume, to 0.003 eV/Å, and found its force constants by perturbation theory, at 500 eV and Γ. They were interpolated to 4×4×4 wavevectors, with the long-ranged forces of the Born charges. A mode's diffusivity sums its couplings to the others by the heat flux, and we gave that sum's delta function a Gaussian's standard deviation of 1.2 meV, which is four spacings of the lower half of the modes. The modes have Bose–Einstein statistics, and the structure is frozen at every temperature. Anharmonicity, the long free paths of sound waves, any electrons' heat and a film's interfaces are left out.", "known_error": "It usually reads low, and it failed its check on films. For about 55 bulk oxide glasses at room temperature, it gave a median 0.8 of the measured value, and 0.65 to 1.1 for eight in ten. About a quarter of those were measured as diffusivities, which we multiplied by our own heat capacities. For 19 oxide and nitride films the median was 0.8 too, but that range was 0.5 to 1.6, and it predicted the changes between one laboratory's films no better than assuming none. In–Zn and In–Ga–Zn oxides read 0.45 to 0.75, and no oxide of Hf or Zr could be checked. Other temperatures are nearly unchecked, and the cold values can be much lower still, as Si₃N₄'s was at 100 K.", "at_300_k_w_per_m_k": 0.958, "along_x_y_and_z_at_300_k_w_per_m_k": [0.92, 1.02, 0.93], "by_temperature_w_per_m_k": {"100 K": 0.451, "150 K": 0.648, "200 K": 0.788, "250 K": 0.887, "300 K": 0.958, "400 K": 1.05, "500 K": 1.1, "600 K": 1.13}}, "dielectric_response": {"method": "Perturbation theory in r²SCAN+rVV10 by our DFT code, on a shifted 2×2×2 mesh, with the ions' part from the harmonic modes at Γ. One soft mode can dominate that part in a cell.", "known_error": "These weren't themselves checked against measurements. In 356 oxide cells both constants were a median 2% above those of a method in VASP, whose static constant erred by about 25% against measured oxides. That one was 1.6 to 1.8 times too high for five of nine films with much La or Zr, and only 0.4 to 0.6 of the four highest measured constants, those of Nb₂O₅, SrTa₂O₆, LaLuO₃ and a bismuth borate.", "electronic_dielectric_constant": 3.43, "static_dielectric_constant": 14.1, "mean_born_charges_e": {"Al": 2.71, "La": 3.98, "O": -2.13, "Sc": 3.49, "Y": 3.64}}, "run_times": ["r²SCAN+rVV10 relaxation, perturbation theory with a field and Allen–Feldman sums in our DFT code (100 atoms): 442 s on 16 vCPUs (AMD EPYC)."]}